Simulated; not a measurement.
{"material": "amorphous SiO₂/largely crystalline HfO₂ with an oxide layer of 50% Ge and 50% Y", "family": "dipole layers between amorphous silica and largely crystalline hafnia", "design": {"dopant": "Y", "codopant": "Ge", "share": 50}, "added_cations_1e14_per_cm2": {"Ge": 3.63, "Y": 3.63}, "method": "Learned potentials made this structure. NEP89 quenched the two films, and PET-MAD relaxed them, and then, with every mass set to 25 u, melted the middle of the stack at 5000 K, held it at 3200 K for 4.5 ps, cooled it to 1400 K in 9 ps and then to 100 K, and relaxed it. r²SCAN at 500 eV (PAW, Γ point, dipole correction) then relaxed it for up to 12 steps, towards 0.12 eV/Å. Atoms tagged 0 stayed where the potentials put them, and those tagged 2 moved as one body. The undoped stacks' and crystalline oxides' values were calculated beforehand in the DFT code, with the same PAW files. A threshold shift is the vacuum step of a blank, which is the same stack with a layer of HfO₂, less this stack's.", "check_against_measurements": "This method missed its check: for six elements, differences between mean shifts were 0.32 V off, where 0.25 was allowed and predicting no change gives 0.44. That supports a large change's direction, and not its size. The other quantities are unchecked. No measured shift was compared for Ge. Measured with Y alone, in other stacks: −0.14 V for 0.1 nm of its oxide, and −0.22 V for 0.7 nm (Zheng et al., IEEE Transactions on Electron Devices, 2022).", "limits": "There is no silicon channel, gate metal or fixed charge, and the layer was put at the interface by hand. The potentials have no explicit long-range electrostatics. PET-MAD's energies favour large dipoles more than r²SCAN's do, so it probably exaggerates differences between layers. The slab's free faces can set its gap. The melt's height is fixed by an assumed volume for each oxide, which the added thickness mostly repeats.", "note": "This is one small glass. Its step scatters from glass to glass by 0.6 to 1.2 V, depending on the layer, so only the mean of many is a prediction. A state's shares are as the DFT code divides it among the atoms, and another division would give other shares.", "zero_of_the_shifts": "The blank only adds HfO₂ to HfO₂, which should shift nothing, yet its vacuum step lies 0.26 ± 0.05 V from that of the stack with no layer, for an unknown cause. So the zero of these shifts is unsure by about that much, and those from the blank were mostly more negative than the measured ones. This layer's mean shift is negative from the blank and positive from the stack with no layer, so the calculation doesn't show which way it moves a threshold.", "threshold_shift_of_all_cells_V": {"mean": -0.162, "standard_error": 0.073, "cells": 127, "mean_from_the_stack_with_no_layer": 0.098}, "r2SCAN": {"vacuum_step_hafnia_less_silica_eV": -1.934, "slab_gap_eV": 4.074, "highest_filled_state_shares": {"O": 0.95, "Si": 0.02, "Hf": 0.01, "Ge": 0.02, "Y": 0.0}, "lowest_empty_state_shares": {"O": 0.55, "Si": 0.0, "Hf": 0.31, "Ge": 0.12, "Y": 0.02}, "threshold_shift_V": 1.2, "largest_force_left_eV_per_angstrom": 0.11, "dopants": {"Ge": {"effective_coordination_number": 3.96, "oxygen_bond_angstrom": 1.756, "share_of_its_oxygens_on_Si": 0.06, "share_of_its_oxygens_on_Hf": 0.88}, "Y": {"effective_coordination_number": 5.59, "oxygen_bond_angstrom": 2.273, "share_of_its_oxygens_on_Si": 0.32, "share_of_its_oxygens_on_Hf": 0.63}}, "Si_O_Si_bridges": 42, "oxygens_on_one_Si": 12, "O_O_bonds": 0}, "structure_from_the_learned_potentials": {"cell_angstrom": [10.5, 10.5, 29.0], "elements": "O O Si O O O O O O O Si O O O Si Si O O Si Si O O Si Si O O Si O Si Si O Si Si Si Si Si O Si Si O Si O Si O O O O O Si O O O O O O Si O O O O O O O Si O O Si O O O O O O Hf Hf Hf O O O Hf O O O O O Hf O O O Hf Hf Hf O O O Hf O O O O O Hf O O O O O O O Hf O O O O Hf O Hf O O Hf Hf O O O Hf O O O O O Hf O Hf Hf Hf Hf O Hf O O O Hf O Hf Ge Y O O O Y O O O Ge O Ge O Y O Ge O O O Y O O", "tags": "1010001011010010111101101000001110001111111110101111000010000010000101112211222121112211111212222121121221212212111112122111222222211112111222211111111111111111111111", "positions_angstrom": [[8.448, 8.862, 9.85], [10.096, 2.97, 5.941], [2.581, 0.455, 10.88], [10.276, 7.886, 8.064], [8.275, 9.634, 7.421], [0.673, 5.413, 7.182], [8.197, 4.618, 10.325], [6.567, 9.819, 5.276], [0.948, 6.322, 9.633], [1.674, 1.018, 14.456], [7.968, 6.648, 6.29], [3.859, 2.857, 13.284], [10.433, 0.871, 7.485], [6.603, 4.826, 8.282], [6.319, 7.046, 11.868], [10.237, 1.318, 5.931], [5.673, 3.557, 10.467], [2.467, 6.453, 14.092], [0.996, 5.737, 13.799], [1.037, 6.982, 11.106], [8.426, 7.992, 5.434], [3.993, 1.259, 10.62], [7.582, 3.781, 14.914], [3.906, 7.888, 7.84], [2.619, 7.278, 11.278], [9.047, 0.356, 5.306], [1.273, 0.52, 8.316], [5.052, 3.951, 6.46], [8.095, 9.594, 5.808], [8.754, 8.41, 8.372], [8.788, 2.165, 10.692], [3.758, 8.378, 10.972], [4.303, 2.767, 10.074], [2.573, 0.771, 5.776], [4.541, 2.48, 6.911], [5.128, 10.182, 5.941], [6.72, 9.12, 14.65], [1.568, 2.845, 10.345], [8.952, 8.781, 11.379], [5.182, 8.185, 11.708], [6.645, 4.765, 9.899], [6.221, 6.28, 13.25], [5.276, 2.389, 13.877], [0.604, 5.95, 12.258], [1.104, 4.155, 14.024], [2.347, 10.496, 7.212], [8.411, 3.375, 13.612], [4.578, 6.407, 7.691], [9.322, 3.503, 9.958], [0.297, 3.775, 10.604], [6.167, 6.169, 10.522], [2.977, 3.662, 10.427], [7.896, 7.128, 7.859], [5.435, 1.147, 6.623], [3.135, 2.264, 6.115], [9.962, 4.317, 6.903], [7.901, 7.669, 12.054], [4.354, 2.448, 8.518], [2.32, 7.533, 7.601], [6.473, 6.124, 5.933], [8.878, 5.3, 6.18], [1.109, 0.936, 5.096], [4.039, 8.462, 9.363], [0.96, 6.769, 8.076], [9.624, 3.639, 8.35], [4.681, 8.892, 6.826], [5.628, 5.337, 7.083], [1.556, 2.066, 8.906], [3.78, 10.468, 5.017], [3.107, 9.69, 11.698], [6.316, 1.622, 12.919], [1.658, 10.207, 9.671], [5.893, 5.498, 21.972], [7.148, 1.996, 23.554], [0.347, 1.986, 19.827], [8.798, 0.12, 18.46], [8.616, 5.5, 22.159], [5.894, 1.997, 21.972], [5.856, 0.248, 23.929], [0.048, 7.805, 16.288], [5.854, 7.253, 23.928], [7.697, 5.753, 19.286], [4.652, 1.721, 18.2], [9.192, 6.939, 17.449], [0.601, 3.749, 23.92], [9.732, 7.249, 22.447], [2.619, 6.083, 19.414], [10.083, 6.944, 20.155], [4.7, 3.739, 20.391], [6.059, 9.185, 19.887], [8.27, 1.591, 12.577], [7.15, 8.995, 23.554], [1.51, 8.927, 15.226], [3.368, 1.999, 22.168], [5.896, 8.994, 21.97], [9.731, 3.749, 22.446], [0.602, 0.248, 23.921], [7.947, 8.675, 19.251], [8.618, 8.998, 22.16], [6.668, 3.52, 18.774], [9.216, 8.654, 15.032], [4.48, 7.251, 22.458], [10.263, 9.714, 17.221], [8.298, 7.247, 23.977], [3.043, 3.749, 23.98], [8.847, 0.918, 14.462], [5.855, 3.751, 23.929], [9.811, 0.306, 20.274], [8.295, 3.749, 23.972], [1.893, 8.998, 23.554], [9.985, 3.805, 20.314], [0.601, 7.248, 23.921], [5.098, 7.292, 20.1], [3.146, 10.467, 16.719], [5.754, 5.328, 19.71], [7.529, 10.407, 16.815], [3.285, 0.054, 18.723], [0.644, 5.493, 21.964], [7.957, 5.206, 15.614], [1.894, 5.496, 23.552], [7.15, 5.499, 23.553], [1.878, 3.414, 19.222], [4.623, 0.221, 20.356], [0.366, 4.846, 17.807], [9.731, 0.25, 22.448], [3.366, 9.001, 22.168], [3.042, 0.249, 23.983], [3.367, 5.5, 22.166], [0.641, 1.997, 21.966], [8.297, 0.247, 23.975], [4.482, 0.25, 22.459], [3.074, 3.869, 16.39], [2.353, 2.807, 14.589], [3.631, 7.299, 18.208], [1.282, 0.35, 16.264], [4.482, 3.751, 22.457], [5.063, 9.162, 18.183], [5.764, 2.046, 19.814], [1.026, 2.428, 16.422], [0.643, 8.994, 21.966], [8.614, 1.998, 22.16], [1.895, 1.998, 23.552], [3.04, 7.249, 23.981], [0.923, 5.328, 19.857], [8.147, 10.039, 15.166], [5.288, 10.01, 16.096], [10.386, 6.428, 14.771], [4.946, 5.575, 17.933], [9.42, 2.026, 18.335], [8.639, 4.101, 17.746], [7.514, 2.898, 16.298], [4.906, 1.584, 15.27], [5.951, 3.763, 14.546], [8.726, 7.134, 19.09], [1.981, 7.009, 16.859], [2.732, 7.639, 15.326], [1.596, 1.619, 11.462], [7.864, 6.997, 14.354], [4.281, 7.95, 15.99], [1.676, 3.677, 17.469], [2.638, 8.771, 19.05], [7.074, 0.507, 19.546], [8.754, 10.17, 12.106], [5.266, 3.394, 16.852], [1.52, 0.9, 18.57], [10.484, 8.22, 11.33]]}, "structure_after_r2SCAN": {"cell_angstrom": [10.5, 10.5, 29.0], "elements": "O O Si O O O O O O O Si O O O Si Si O O Si Si O O Si Si O O Si O Si Si O Si Si Si Si Si O Si Si O Si O Si O O O O O Si O O O O O O Si O O O O O O O Si O O Si O O O O O O Hf Hf Hf O O O Hf O O O O O Hf O O O Hf Hf Hf O O O Hf O O O O O Hf O O O O O O O Hf O O O O Hf O Hf O O Hf Hf O O O Hf O O O O O Hf O Hf Hf Hf Hf O Hf O O O Hf O Hf Ge Y O O O Y O O O Ge O Ge O Y O Ge O O O Y O O", "tags": "1010001011010010111101101000001110001111111110101111000010000010000101112211222121112211111212222121121221212212111112122111222222211112111222211111111111111111111111", "positions_angstrom": [[8.592, 8.887, 9.861], [10.096, 2.97, 5.941], [2.599, 0.349, 10.855], [10.276, 7.886, 8.064], [8.275, 9.634, 7.421], [0.673, 5.413, 7.182], [8.187, 4.455, 10.35], [6.567, 9.819, 5.276], [1.05, 6.228, 9.602], [2.078, 0.39, 14.573], [7.968, 6.648, 6.29], [4.278, 2.124, 13.645], [10.433, 0.871, 7.485], [6.603, 4.826, 8.282], [6.379, 6.945, 11.864], [10.237, 1.318, 5.931], [5.693, 3.457, 10.465], [2.983, 5.827, 14.061], [1.474, 5.211, 13.737], [1.223, 6.739, 11.118], [8.426, 7.992, 5.434], [4.004, 1.159, 10.583], [8.002, 3.549, 14.97], [3.906, 7.888, 7.84], [2.779, 7.139, 11.27], [9.047, 0.356, 5.306], [1.273, 0.52, 8.316], [5.052, 3.951, 6.46], [8.095, 9.594, 5.808], [8.754, 8.41, 8.372], [8.938, 1.999, 10.682], [3.849, 8.304, 10.969], [4.32, 2.682, 10.083], [2.573, 0.771, 5.776], [4.541, 2.48, 6.911], [5.128, 10.182, 5.941], [7.281, 8.708, 14.661], [1.588, 2.767, 10.403], [9.117, 8.582, 11.348], [5.267, 8.121, 11.725], [6.648, 4.669, 9.896], [6.372, 6.174, 13.241], [5.793, 1.796, 14.073], [0.992, 5.625, 12.26], [1.537, 3.612, 13.904], [2.347, 10.496, 7.212], [8.823, 3.068, 13.678], [4.578, 6.407, 7.691], [9.352, 3.388, 9.952], [0.315, 3.703, 10.614], [6.162, 6.064, 10.531], [3.006, 3.561, 10.528], [7.896, 7.128, 7.859], [5.435, 1.147, 6.623], [3.135, 2.264, 6.115], [9.962, 4.317, 6.903], [7.985, 7.514, 11.91], [4.354, 2.448, 8.518], [2.32, 7.533, 7.601], [6.473, 6.124, 5.933], [8.878, 5.3, 6.18], [1.109, 0.936, 5.096], [4.093, 8.448, 9.363], [0.96, 6.769, 8.076], [9.624, 3.639, 8.35], [4.681, 8.892, 6.826], [5.628, 5.337, 7.083], [1.574, 2.035, 8.94], [3.78, 10.468, 5.017], [3.128, 9.586, 11.672], [6.745, 1.252, 12.902], [1.638, 10.155, 9.652], [6.594, 4.626, 22.137], [7.849, 1.124, 23.719], [1.007, 1.122, 20.003], [9.426, -0.736, 18.62], [9.317, 4.629, 22.324], [6.595, 1.125, 22.137], [6.557, -0.624, 24.094], [0.551, 7.152, 16.288], [6.555, 6.381, 24.093], [8.358, 4.945, 19.427], [5.335, 0.885, 18.329], [9.919, 6.207, 17.598], [1.302, 2.877, 24.085], [10.433, 6.377, 22.612], [3.247, 5.286, 19.488], [10.725, 6.089, 20.338], [5.365, 2.891, 20.56], [6.682, 8.32, 20.027], [8.678, 1.329, 12.612], [7.851, 8.123, 23.719], [2.126, 8.232, 15.353], [4.069, 1.128, 22.333], [6.597, 8.122, 22.135], [10.432, 2.877, 22.611], [1.303, -0.624, 24.086], [8.583, 7.834, 19.399], [9.319, 8.126, 22.325], [7.33, 2.67, 18.98], [9.756, 8.172, 15.098], [5.181, 6.38, 22.623], [10.9, 9.015, 17.344], [8.998, 6.375, 24.142], [3.744, 2.877, 24.145], [9.221, 0.578, 14.546], [6.556, 2.879, 24.094], [10.486, -0.556, 20.434], [8.996, 2.877, 24.137], [2.594, 8.126, 23.719], [10.634, 2.948, 20.48], [1.302, 6.377, 24.086], [5.766, 6.44, 20.298], [3.784, 9.792, 16.809], [6.407, 4.497, 19.869], [8.181, 9.778, 16.946], [3.948, -0.76, 18.825], [1.345, 4.621, 22.129], [8.178, 5.072, 15.395], [2.595, 4.625, 23.717], [7.85, 4.627, 23.718], [2.532, 2.609, 19.402], [5.253, -0.645, 20.505], [0.982, 4.062, 18.032], [10.432, -0.622, 22.613], [4.067, 8.129, 22.333], [3.743, -0.622, 24.148], [4.068, 4.628, 22.331], [1.342, 1.125, 22.131], [8.998, -0.624, 24.14], [5.183, -0.622, 22.624], [3.638, 3.131, 16.502], [2.644, 2.234, 14.709], [4.223, 6.479, 18.225], [1.91, -0.38, 16.362], [5.183, 2.879, 22.622], [5.714, 8.326, 18.304], [6.41, 1.187, 19.964], [1.578, 1.718, 16.614], [1.344, 8.122, 22.131], [9.315, 1.126, 22.325], [2.596, 1.126, 23.717], [3.741, 6.377, 24.146], [1.602, 4.508, 20.04], [8.716, 9.608, 15.22], [5.907, 9.304, 16.235], [10.918, 5.846, 14.787], [5.578, 4.748, 18.104], [10.056, 1.168, 18.536], [9.334, 3.212, 18.112], [8.156, 2.73, 16.401], [5.777, 0.887, 15.438], [6.371, 3.226, 14.716], [9.41, 6.315, 19.222], [2.55, 6.222, 16.896], [3.303, 6.887, 15.394], [1.624, 1.507, 11.497], [8.248, 6.702, 14.112], [4.843, 7.208, 16.095], [2.314, 2.926, 17.662], [3.272, 7.954, 19.082], [7.714, -0.35, 19.73], [9.113, 9.912, 12.19], [5.894, 2.659, 16.998], [2.203, 0.112, 18.751], [10.575, 7.868, 11.396]]}, "run_times": ["melt and quench of 2 cells with the learned potential PET-MAD, 64 runs (166 atoms): 2,985 to 5,822 s each on 4 vCPUs (AMD EPYC, Intel Xeon).", "r²SCAN relaxation, 128 runs (166 atoms): 103 to 894 s each on 16 vCPUs (AMD EPYC, Intel Xeon).", "HSE06 single point, 4 runs (166 atoms): 470 to 863 s each on 16 vCPUs (AMD EPYC, Intel Xeon)."]}